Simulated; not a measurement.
{"fragment": "Al(CH3CH(CH2)CH3)F2", "formula": "AlC4H9F2", "abbreviations": {"CH3CH(CH2)CH3": "isobutyl, C4H9"}, "face": "RuAl(100)", "about": "Part of a network of reactions for the thermal atomic layer deposition of RuAl on itself. The slab was cut from the crystal at rev-vdW-DF2's lattice (a = 2.993 Å), and is 8.8 Å thick, with its lowest 57% of atoms held and Al outermost. In rev-vdW-DF2 it had the lowest surface energy of 8 endings of 5 low-index faces that aren't polar, each in its smallest cell, at chemical potentials midway between those of the film's equilibria with its two neighbouring solids. In rev-vdW-DF2's tests of this slab with Cl, CO and an adatom, a finer k-mesh than the energies' moved an energy of adsorption by up to 0.02 eV (0.9%), a wider cell (where the site was the same) by 0.02 eV (0.9%), and more held layers by 0.02 eV (1.2%), where the percentages are of those energies' mean size.", "method": "Plane-wave PAW DFT. rev-vdW-DF2 made the structures and vibrations, from starts that learned potentials proposed, and r²SCAN+rVV10, optB88-vdW and RPBE are single points on those structures. optB88-vdW is close kin to rev-vdW-DF2, so their agreement shows little, and RPBE has no dispersion, so it binds large fragments too weakly. A star marks what is adsorbed. Each fragment is alone in its cell on a clean face, where a film that grows is crowded and rough. Energies are electronic, with no zero-point energy unless they say so. The slab is Al48Ru36, with its lowest 48 atoms held, in a cell of 1.07 nm² by 27.5 Å, with a dipole correction. Its k-mesh is 2×2 shifted for structures and 3×3 for energies, which are extrapolated from a Gaussian smearing of 0.2 eV. Each energy had a search for lower electronic states. rev-vdW-DF2's also tested for a magnet, and the other methods have spin only where it found one. Free molecules and solids were relaxed in rev-vdW-DF2 too, in cells and meshes of their own, and each method has one cutoff for them and the slab. Atoms count as bonded within 1.22 times the sum of their covalent radii plus 0.1 Å, and hollows of different stacking aren't told apart. Wavenumbers are with the slab held still, so by the reduced mass the stretch of a bond to one of its atoms is too low, by up to about half where that atom is much the lighter.", "search": "The learned potential PET-MAD relaxed 112 starts, which were made by docking it at random sites. It then tried 96 changes to the lowest. Another learned potential relaxed 144 more starts. DFT relaxed 5 of the proposed structures.", "known_errors": ["Against 9 binding energies of H, O and small molecules on Ru, Rh and Ir, derived from measurements, the mean absolute error was 0.33 eV (29% of the mean size) in rev-vdW-DF2, 0.49 (43%) in r²SCAN+rVV10, 0.33 (29%) in optB88-vdW and 0.29 (25%) in RPBE. In rev-vdW-DF2, all of them were too strong. RPBE's error is mostly that of NH₃ and two alkanes, which it binds too weakly or not at all. In rev-vdW-DF2, 7 differences between them of over 0.2 eV (0.61 on average) were 25% off, and 100% had the right sign. So rev-vdW-DF2 missed our pass mark (0.2 eV and 25%, with differences under 50% off and 85% right in sign). Trends between faces are barely tested. No measured case had a halogen, a precursor or a large ligand, or was on Mo or a compound.", "In all 26 whole reactions that were checked against tabulated enthalpies (of metal halides, carbonyls and RuO₄), all four methods put the way from the gaseous precursor to the film too far uphill, by a mean 1.6 to 1.9 eV a molecule (47% to 57% of the mean size). Their spread doesn't show this error, and how it's shared among the steps is unknown.", "A random 75 early fragments were searched again, about three times as hard and from another seed. In rev-vdW-DF2 that found a state over 0.1 eV lower (3% of a mean formation energy) in 6 of them, by at most 0.8 eV. The larger ones among them had had about 50 to 65 starts on PET-MAD, where later ones have 112."], "first_starts_that_became_something_else_on_PET-MAD": {"Al(CH3CH(CH2)CH3)F* + F*": 1}, "adsorption_energy_eV": {"reaction": "Al(CH3CH(CH2)CH3)F2(g) → Al(CH3CH(CH2)CH3)F2*", "rev-vdW-DF2": -2.58, "r²SCAN+rVV10": -2.87, "optB88-vdW": -2.69, "RPBE": -1.61, "range": "1.26 eV, 52% of their mean size (0.29 eV without RPBE)", "signs": "agree"}, "formation_energy_eV": {"reaction": "Al(solid) + 4 CH4(g) + 2 HF(g) → Al(CH3CH(CH2)CH3)F2* + 4.5 H2(g)", "rev-vdW-DF2": -2.71, "r²SCAN+rVV10": -2.71, "optB88-vdW": -3.11, "RPBE": -1.0, "range": "2.11 eV, 89% of their mean size (0.40 eV without RPBE)", "signs": "agree"}, "desorption": {"about": "Whole, by detailed balance with an ideal gas, assuming that every collision sticks with no barrier, on 15 sites a nm². It may react sooner. The adsorbate's atoms vibrate harmonically on a rigid slab, with imaginary modes and those under 50 cm⁻¹ raised to that, which understates the entropy of what is loosely bound.", "°C": [200, 300, 400], "rev-vdW-DF2_zero_point_change_on_adsorbing_eV": -0.01, "free_energy_of_adsorption_at_10_Pa_eV": {"rev-vdW-DF2": [-1.16, -0.87, -0.59], "r²SCAN+rVV10": [-1.45, -1.16, -0.88], "optB88-vdW": [-1.27, -0.98, -0.69], "RPBE": [-0.19, 0.1, 0.39]}, "log10_rate_constant_per_s": {"rev-vdW-DF2": [-8.5, -3.9, -0.6], "r²SCAN+rVV10": [-11.6, -6.4, -2.8], "optB88-vdW": [-9.6, -4.8, -1.4], "RPBE": [1.9, 4.7, 6.7], "range": [13.5, 11.1, 9.5], "range_without_RPBE": [3.1, 2.5, 2.2]}}, "in_rev-vdW-DF2": {"bonded": "Al to 4 Al and 1 Ru; F to 1 Al (×2)", "bonds_to_the_slab_Å": {"Al1–Ru(s)": [2.58], "Al1–Al(s)": [2.69, 2.7, 2.96, 2.97], "F15–Al(s)": [1.88], "F16–Al(s)": [1.89]}, "own_bonds_Å": {"Al1–C2": 1.98, "C2–C5": 1.54, "C5–C7": 1.53, "C5–C11": 1.53, "Al1–F15": 1.84, "Al1–F16": 1.84}, "bader_charge_e": -0.5, "bader_charges_e": {"Al1": 2.2, "C2": -0.67, "C5": 0.07, "C7": 0.02, "C11": 0.02, "F15": -0.96, "F16": -0.96}, "work_function_eV": {"clean": 3.36, "with_it": 3.57}, "d_band_centre_of_the_bonded_atoms_when_clean_eV": -1.24, "largest_move_of_a_slab_atom_Å": 0.44, "wavenumbers_cm-1": "38 45 56 99 105 139 164 195 224 231 238 267 317 330 365 376 431 474 504 627 654 803 886 934 938 992 1043 1133 1166 1169 1266 1289 1344 1364 1386 1429 1434 1447 1452 2635 2887 2918 2928 2933 2985 2988 2991 3006", "poses_and_their_eV_above_it_on_the_structures_mesh": [["Al to 4 Al and 1 Ru; F to 1 Al (×2)", 0.0], ["Al to 4 Al and 1 Ru; F to 1 Al (×2)", 0.08], ["Al to 4 Al and 1 Ru; F to 1 Al (×2)", 0.12]], "structure_Å": "Al1 0.00 0.00 1.76; C2 1.10 -0.70 3.24; H3 1.14 -1.80 3.14; H4 0.61 -0.51 4.22; C5 2.53 -0.13 3.26; H6 2.89 -0.03 2.20; C7 2.58 1.27 3.87; H8 3.60 1.69 3.81; H9 2.30 1.23 4.93; H10 1.90 1.97 3.37; C11 3.53 -1.07 3.93; H12 3.26 -1.23 4.99; H13 3.54 -2.05 3.44; H14 4.56 -0.66 3.91; F15 -0.25 1.81 2.00; F16 -1.76 -0.47 2.00; Ru(s) 0.16 -0.09 -0.82; Al(s) -2.08 -0.55 0.15; Al(s) 0.62 -2.31 0.02; Al(s) 2.38 0.34 0.02; Al(s) -0.28 2.15 0.15"}, "run_times": ["a search for a fragment's poses with the learned potential PET-MAD (100 atoms): 622 s on 16 vCPUs (Intel Xeon).", "relaxations with a learned potential, and not DFT (100 atoms): 23 s on one shared H100.", "rev-vdW-DF2 relaxation of a slab, 6 runs (84 to 100 atoms): 28 to 722 s each on 16 vCPUs (AMD EPYC, Intel Xeon).", "rev-vdW-DF2 single point on a slab, with a search for lower electronic states, 3 runs (84 to 100 atoms): 16 to 318 s each on 16 vCPUs (AMD EPYC).", "r²SCAN+rVV10 single point on a slab, with a search for lower electronic states, 2 runs (84 to 100 atoms): 105 to 197 s each on 16 vCPUs (AMD EPYC).", "optB88-vdW single point on a slab, with a search for lower electronic states, 2 runs (84 to 100 atoms): 30 to 66 s each on 16 vCPUs (AMD EPYC, Intel Xeon).", "RPBE single point on a slab, with a search for lower electronic states, 2 runs (84 to 100 atoms): 25 to 106 s each on 16 vCPUs (AMD EPYC, Intel Xeon).", "rev-vdW-DF2 force constants of an adsorbate by finite differences in the DFT code, 3 runs (100 atoms): 443 to 1,563 s each on 16 vCPUs (AMD EPYC, Intel Xeon)."]}